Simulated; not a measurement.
{"formula": "AuSn5Te4", "space_group": "I4/mmm", "property": "Bader charges", "method": {"name": "r²SCAN+rVV10, with Bader's analysis of the density", "program": "our DFT code", "known_error": "In our tests on over 100 crystals, our DFT code's and VASP's mean charges of an element differed by 0.01 e in the median, and by about 0.3 e at most, in perchlorates, where our DFT code's match a calculation with all the electrons."}, "notes": ["Sites are numbered by element in the order of the structure's list, and are given only where an element's atoms differ by 0.05 e or more.", "A Bader charge is not an oxidation state: in a salt it's usually smaller, and in an alloy it also counts how the atoms share the space.", "Our own script averages the atoms' charges, and gives any maximum of the density on a bond between two like atoms of a non-metal or metalloid to those atoms.", "Electrons between the atoms, as in an electride, count as an atom's unless the density has a maximum there.", "The values leave out spin–orbit coupling."], "values": {"mean_charges_e": {"Au": -0.76, "Sn": 0.67, "Te": -0.64}, "charges_of_unlike_sites_e": {"Sn1": 0.61, "Sn2": 0.69, "Sn3": 0.67}, "mean_basin_volumes_Å3": {"Au": 29.4, "Sn": 24.6, "Te": 35.4}}, "structure": {"cell": {"a": 4.362, "c": 30.919}, "sites": [["Au", "2a", 0, 0, 0], ["Sn", "2b", 0, 0, 0.5], ["Sn", "4e", 0, 0, 0.0892], ["Sn", "4e", 0, 0, 0.2981], ["Te", "4e", 0, 0, 0.1975], ["Te", "4e", 0, 0, 0.3984]], "relaxed_in": "r²SCAN+rVV10", "starting_structure": "a calculated one from the Alexandria database"}, "ground_state": {"method": "r²SCAN+rVV10", "program": "our DFT code", "energy_above_hull_meV_per_atom": 63, "magnetic_order": "none"}, "run_times": {"this_property": ["Our DFT code, r²SCAN+rVV10 single point with Bader charges (10 atoms, 288 k-points): 30 s on 4 vCPUs (AMD EPYC)."]}}